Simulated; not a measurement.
{"formula": "LiZnNbO4", "space_group": "P4_322", "property": "the electronic and static permittivities, Born charges and optical vibrations at Γ", "method": {"name": "the dielectric response, starting from the crystal as relaxed in LDA", "program": "our DFT code", "run_in": "LDA", "as_run": ["Our DFT code calculated the response to a field and the vibrations at Γ by perturbation theory in LDA, for the relaxed crystal. The k-mesh may be coarse for the vibrations. It wasn't refined further, since a small error in their forces would change the static permittivity by under 4%."], "by_quantity": ["birefringence: LDA, of the electrons alone, at long wavelengths; in size", "refractive index: LDA, of the electrons alone, at long wavelengths"], "in_general": "Perturbation theory gives the electronic permittivity and, except in most magnets, the Born charges. Where it can't take the ground state's functional, another stands in. Harmonic vibrations give the ions' part. Against measurements, r²SCAN's electronic permittivity was typically 5% off (HSE06's 2%), at worst 31% high or 66% low, and the top frequency 3%. Across 120 crystals, r²SCAN's static permittivity was typically 4% off below 20, and 21% above. Our DFT code gives the electrons' response and force constants. A repeat uses VASP. Our own scripts take slopes where runs give only forces or Berry phases, impose symmetry and sum rules, find the modes, and apply Gonze and Lee's formulas."}, "notes": ["Our DFT code calculated the response to a field and the vibrations at Γ by perturbation theory in LDA, for the relaxed crystal. The k-mesh may be coarse for the vibrations. It wasn't refined further, since a small error in their forces would change the static permittivity by under 4%."], "structure": {"cell": {"a": 5.986, "c": 8.237}, "sites": [["Li", "4a", 0, 0.215, 0], ["Zn", "4c", 0.2577, 0.2577, 0.625], ["Nb", "4b", 0.5, 0.2133, 0], ["O", "8d", 0.0145, 0.2606, 0.2512], ["O", "8d", 0.2656, 0.481, 0.014]], "relaxed_in": "LDA", "starting_structure": "a measured one from the Crystallography Open Database"}, "values": {"electronic_permittivity": 4.64, "static_permittivity": 16.2, "refractive_index": 2.153, "birefringence": 0.042, "lowest_optical_vibration_at_Γ_in_cm⁻¹": 91, "highest_vibration_at_Γ_without_the_longitudinal_shift_in_cm⁻¹": 810, "highest_vibration_at_Γ_with_the_longitudinal_shift_in_cm⁻¹": 834}, "notes_on_the_results": {"notes": ["Electronic permittivity ε∞, with the ions held: 4.58 in the plane of a and b and 4.76 along c, with a mean of 4.64. Well below the gap and above the vibrations, the mean gives a refractive index of 2.153, and the birefringence is 0.042, with the higher index for a field along c.", "Born charges in e, as means over directions: Li +1.06 (principal values +0.80, +0.88 and +1.50), Zn +2.41 (principal values +2.17, +2.39 and +2.68), Nb +5.67 (principal values +4.84, +5.60 and +6.57), O1 −2.15 (principal values −3.62, −1.56 and −1.26), O2 −2.42 (principal values −3.51, −2.51 and −1.25).", "Static permittivity, with the ions free and the cell held: 14.4 in the plane of a and b and 19.7 along c, with a mean of 16.2. Of the 11.6 that the ions add to the mean, 1.36 comes from the vibration at 343 cm⁻¹ (kinetic energy 60% O, 18% Zn and 12% Nb), 1.31 from that at 197 cm⁻¹ (60% O and 36% Zn) and 1.21 from that at 291 cm⁻¹ (69% O and 23% Nb). The lowest vibration that adds 0.1 or more is at 120 cm⁻¹ (69% Zn, 18% O and 11% Nb), and adds 0.82. The polar vibrations' mean frequency, weighted by what each adds and taken over inverse squares, is 234 cm⁻¹.", "Optical vibrations at Γ, without the longitudinal shift, run from 91 to 810 cm⁻¹, and number 81. The lowest one's kinetic energy is 59% Nb, 21% O and 11% Zn, and the highest one's 95% O. With the field that a long polar wave brings, the highest frequency in any direction is 834 cm⁻¹, and that vibration's kinetic energy is 87% O."]}, "run_times": {"this_calculation": ["Our DFT code, LDA DFPT Γ-point phonons, permittivity and Born charges with their ground state (28 atoms, 36 k-points, further k-points of its own for the field's response): 39 s on 16 vCPUs (AMD EPYC)."]}}